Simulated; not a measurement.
{"formula": "Bi2MgMnO6", "space_group": "P2_1/c", "property": "magnetic ordering temperature, exchange couplings and magnons", "method": {"name": "r²SCAN+U (U = 1.7 eV on Mn) fit to collinear orders' energies, with a classical Monte Carlo", "program": "The DFT code and UppASD 6.0.2", "known_error": "On oxides and fluorides with a U it was mostly too low, and came within a quarter of the measured ordering temperature for 7 of 9 in our first test but only 1 of 11 in a second, where it gave 0.1 to 2 times the measured one, and it was far too high for a ferromagnetic iodide."}, "notes": ["The couplings are from the energies of collinear orders, with the relaxed crystal held. 18 runs were made, in cells of up to 40 atoms. The k-meshes have 18 to 36 points.", "The magnons are from linear spin-wave theory without anisotropy.", "The Curie–Weiss temperature is much rougher than an ordering temperature, and can have the wrong sign where couplings compete.", "A coupling's neighbours are the number of such pairs that an atom of its first site has, on average.", "With the same couplings, quantum spins S would have mean-field and Curie–Weiss temperatures (S + 1)/S times as large as these classical ones.", "With a U the couplings and magnons may still be too strong. Classical spins order too low, which can hide that in the temperature.", "The values leave out spin–orbit coupling.", "The remaining notes are on the crystal's structure and ground state.", "In our tests on oxides, the gap in r²SCAN with a U missed measured ones by 0.5 eV on average, and was about as often too wide as too narrow.", "r²SCAN+U can choose the wrong magnetic order, or give one to a crystal that really has none."], "structure": {"cell": {"a": 5.365, "b": 5.633, "c": 9.407, "beta": 124.82}, "sites": [["Bi", "4e", 0.2332, 0.0549, 0.7406], ["Mg", "2a", 0, 0, 0], ["Mn", "2d", 0.5, 0, 0.5], ["O", "4e", 0.1726, 0.1884, 0.4667], ["O", "4e", 0.2567, 0.7225, 0.4515], ["O", "4e", 0.3444, 0.0298, 0.2605]], "relaxed_in": "r²SCAN+U (U = 1.7 eV on Mn)", "starting_structure": "a calculated one from the Alexandria database"}, "values": {"neel_temperature_K": 13, "mean_field_temperature_K": 19, "curie_weiss_temperature_K": -12, "model_keeps_the_order": true, "magnon_bandwidth_meV": 4.9, "fastest_magnon_speed_km_per_s": 2.0, "slowest_magnon_speed_km_per_s": 0.44, "mean_spins_with_what_they_induce_μB": {"Mn": 3.0}, "chief_couplings": [{"pair": "Mn–Mn", "distance_Å": 5.36, "neighbours": 2, "spins": "parallel", "J_meV": 0.84}, {"pair": "Mn–Mn", "distance_Å": 5.48, "neighbours": 4, "spins": "opposed", "J_meV": -0.8}, {"pair": "Mn–Mn", "distance_Å": 5.48, "neighbours": 4, "spins": "opposed", "J_meV": -0.19}, {"pair": "Mn–Mn", "distance_Å": 5.63, "neighbours": 2, "spins": "parallel", "J_meV": -0.42}]}, "ground_state": {"method": "r²SCAN+U", "program": "dft", "energy_above_hull_meV_per_atom": 18, "magnetic_order": "antiferromagnetic"}, "notes_on_the_results": {"notes": ["They are fitted to E = −Σ J e·e over pairs of unit vectors, so a positive J favours parallel spins. There are 7 couplings, out to 9.4 Å, which take in those of longer bonds. Of the couplings, 3 are too small to tell from none, and taken as none. The fit has no separate term for 4 bonds within that reach, the shortest at 7.78 Å, so their couplings are either missing or taken in by others. The fit misses the energies by 0.05 meV per spin, where those energies span 4.9 meV per spin.", "All of one atom's couplings add up to: Mn +4.81 meV. In such a sum each counts as positive where it favours this order. In the model, parallel spins lie 4.0 meV per spin above this order, with the structure held.", "In the model this order is stable against every small turn, so no spiral, canting or other order lies lower."]}, "run_times": {"this_property": ["r²SCAN+U single point, 17 runs (spin-polarised): from 9 s (20 atoms, 36 k-points) to 34 s (40 atoms, 24 k-points) on 16 vCPUs, summing to 4.7 min.", "r²SCAN+U single point (20 atoms, 36 k-points, spin-polarised): 21 s on 4 vCPUs (AMD EPYC).", "UppASD, classical Heisenberg Monte Carlo temperature scan with the model's ground state and spin waves (2 spins and 12 couplings per cell, supercells of some thousands of spins): 27 s on 16 vCPUs (AMD EPYC).", "Together these used 83 vCPU-minutes."]}}